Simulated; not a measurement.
{"material": "amorphous SiO₂/largely crystalline HfO₂ with an oxide layer of Ag, at 10.9×10¹⁴ cations/cm²", "family": "thinner and thicker dipole layers between amorphous silica and largely crystalline hafnia", "design": {"dopant": "Ag", "codopant": null, "share": 50, "cations": 12}, "added_cations_1e14_per_cm2": {"Ag": 10.88}, "method": "Learned potentials made this structure. NEP89 quenched the two films, and PET-MAD relaxed them, and then, with every mass set to 25 u, melted the middle of the stack at 5000 K, held it at 3200 K for 4.5 ps, cooled it to 1400 K in 9 ps and then to 100 K, and relaxed it. r²SCAN at 500 eV (PAW, Γ point, dipole correction) then relaxed it for up to 12 steps, towards 0.12 eV/Å. Atoms tagged 0 stayed where the potentials put them, and those tagged 2 moved as one body. The undoped stacks' and crystalline oxides' values were calculated beforehand in the DFT code, with the same PAW files. A threshold shift is the vacuum step of a blank, which is the same stack with a layer of HfO₂, less this stack's. The blank's layer has as many cations as this one. What HSE06 adds to the blank is taken from a blank with eight. No cell was tested for whether bonds still join the silica to the hafnia.", "check_against_measurements": "At this dose the method failed its check. With La, Al and Y, mean shifts from the blank were 0.37 V off, where predicting no shift gives 0.29, though the three came out in the measured order. From the stack with no layer, which wasn't the check's zero, they were 0.20 V off. The measured values were interpolated or scaled from other doses, and the other elements and quantities are unchecked at this one. No measured shift was compared for Ag.", "limits": "There is no silicon channel, gate metal or fixed charge, and the layer was put at the interface by hand. The potentials have no explicit long-range electrostatics. PET-MAD's energies favour large dipoles more than r²SCAN's do, so it probably exaggerates differences between layers. The slab's free faces can set its gap. The melt's height is fixed by an assumed volume for each oxide, which the added thickness mostly repeats.", "note": "This is one small glass. Its step scatters from glass to glass by 0.6 to 1.2 V, depending on the layer, so only the mean of many is a prediction. A state's shares are as the DFT code divides it among the atoms, and another division would give other shares.", "zero_of_the_shifts": "The blank only adds HfO₂ to HfO₂, which should shift nothing, yet its vacuum step lies 0.41 ± 0.05 V from that of the stack with no layer, for an unknown cause. So the zero of these shifts is unsure by about that much, and those from the blank were mostly more negative than the measured ones.", "threshold_shift_of_all_cells_V": {"mean": -1.134, "standard_error": 0.082, "cells": 111, "mean_from_the_stack_with_no_layer": -0.73}, "r2SCAN": {"vacuum_step_hafnia_less_silica_eV": 2.014, "slab_gap_eV": 1.023, "highest_filled_state_shares": {"Si": 0.0, "O": 0.94, "Hf": 0.06, "Ag": 0.0}, "lowest_empty_state_shares": {"Si": 0.07, "O": 0.47, "Hf": 0.0, "Ag": 0.45}, "threshold_shift_V": -2.656, "largest_force_left_eV_per_angstrom": 0.377, "dopants": {"Ag": {"effective_coordination_number": 2.87, "oxygen_bond_angstrom": 2.282, "share_of_its_oxygens_on_Si": 0.38, "share_of_its_oxygens_on_Hf": 0.62}}, "Si_O_Si_bridges": 46, "oxygens_on_one_Si": 4, "O_O_bonds": 0}, "structure_from_the_learned_potentials": {"cell_angstrom": [10.5, 10.5, 30.0], "elements": "Si Si O O Si O Si O Si Si O O O O O O Si O O Si O O Si O O O O O Si O O O O Si O O Si Si O O Si O Si Si O O Si Si O O O O O O Si O O O O O O O Si O O Si O Si Si O O Si O O O O O O Hf O Hf O O O Hf O O O O O O O Hf O O Hf O O O Hf O Hf Hf Hf Hf O Hf O Hf Hf O Hf O O O O O Hf O O Hf Hf O O Hf Hf O O O O O O O O O Hf Hf O O O Hf O Hf Hf Ag Ag Ag Ag O Ag O O Ag Ag O Ag O Ag Ag Ag O Ag", "tags": "010100001110000111011110010011111110011000011100010101100011100111101110222111122111211111221222111121221221211221212112212121111211122211211112111111111111111111", "positions_angstrom": [[4.026, 0.804, 6.244], [7.986, 3.607, 11.98], [7.85, 9.579, 5.398], [7.983, 6.684, 9.867], [6.425, 9.243, 6.156], [7.815, 1.216, 8.612], [9.622, 6.257, 6.073], [5.628, 2.714, 8.891], [4.782, 7.795, 11.254], [2.731, 2.501, 10.736], [1.214, 5.518, 11.791], [0.784, 2.546, 5.553], [5.471, 4.987, 5.604], [0.204, 5.222, 5.373], [9.85, 6.064, 7.692], [5.6, 7.695, 9.804], [6.877, 2.066, 9.69], [1.725, 9.963, 9.623], [6.724, 6.075, 7.665], [6.485, 6.448, 9.244], [10.422, 4.312, 9.803], [3.632, 3.777, 10.322], [0.405, 4.181, 11.404], [9.876, 7.841, 5.726], [8.093, 5.905, 5.564], [4.176, 9.31, 11.454], [2.8, 4.302, 5.492], [1.184, 4.244, 7.566], [8.726, 7.996, 10.406], [6.471, 0.987, 10.808], [1.565, 6.24, 9.317], [2.108, 2.01, 9.305], [7.588, 2.239, 12.8], [4.75, 4.055, 9.184], [5.758, 5.128, 9.806], [3.598, 0.368, 7.777], [8.024, 10.09, 8.521], [2.023, 6.59, 10.868], [5.658, 7.464, 12.534], [4.524, 2.376, 6.088], [1.084, 0.961, 5.856], [5.212, 10.276, 5.772], [9.383, 9.387, 5.968], [9.326, 9.41, 12.757], [9.57, 3.908, 12.225], [3.567, 1.342, 11.416], [1.238, 4.073, 5.954], [2.177, 0.593, 8.566], [4.113, 4.438, 7.745], [5.427, 0.575, 13.099], [6.049, 7.687, 5.757], [3.61, 6.644, 11.038], [2.629, 0.649, 5.375], [8.029, 9.406, 9.969], [6.851, 0.852, 12.396], [6.734, 9.429, 7.758], [9.28, 9.691, 7.573], [1.032, 0.646, 7.444], [7.828, 3.191, 10.376], [1.434, 2.946, 11.594], [10.206, 8.203, 9.777], [10.432, 10.447, 5.275], [4.257, 4.004, 6.187], [7.95, 10.248, 12.79], [7.052, 4.765, 12.51], [0.759, 9.136, 10.616], [10.42, 10.052, 11.683], [0.467, 5.274, 8.586], [3.972, 0.104, 12.437], [8.887, 7.978, 12.033], [1.592, 8.045, 11.431], [6.55, 6.152, 6.071], [5.506, 9.747, 23.913], [7.972, 8.328, 22.571], [2.957, 9.871, 24.027], [3.864, 4.425, 19.043], [6.745, 4.778, 18.062], [9.274, 3.638, 18.702], [2.56, 2.86, 18.517], [10.48, 9.898, 24.07], [9.808, 1.324, 23.717], [6.818, 10.27, 20.403], [0.117, 8.049, 21.914], [1.356, 9.73, 20.354], [9.575, 4.661, 23.584], [3.44, 1.278, 19.423], [0.325, 9.287, 17.973], [9.492, 5.355, 15.995], [7.053, 6.419, 20.467], [0.126, 4.871, 21.864], [3.068, 6.528, 23.954], [7.996, 4.476, 22.4], [5.39, 1.048, 19.856], [0.572, 2.987, 23.863], [8.441, 6.354, 24.044], [6.728, 9.932, 22.344], [4.867, 9.571, 19.014], [1.162, 1.509, 17.952], [5.404, 4.928, 21.891], [10.349, 8.269, 19.687], [5.536, 1.272, 22.108], [2.919, 6.302, 18.673], [4.211, 8.21, 23.465], [1.901, 2.983, 22.338], [4.638, 8.677, 17.162], [2.724, 8.237, 22.051], [1.613, 9.934, 22.42], [6.48, 7.95, 17.697], [4.263, 1.024, 23.718], [10.38, 3.76, 16.649], [5.502, 8.295, 21.745], [9.633, 8.003, 23.622], [0.381, 6.414, 23.926], [8.51, 8.758, 19.585], [2.802, 4.775, 22.11], [1.194, 3.446, 15.267], [5.789, 1.714, 24.725], [5.685, 4.948, 19.827], [0.284, 1.162, 22.088], [8.659, 2.934, 24.426], [6.937, 6.302, 22.527], [0.096, 4.707, 19.782], [8.047, 0.844, 22.996], [2.691, 8.202, 18.134], [4.331, 4.911, 23.619], [5.008, 1.207, 16.332], [3.622, 2.622, 16.788], [3.349, 10.392, 16.875], [3.867, 6.827, 16.318], [3.488, 2.988, 23.788], [9.883, 6.434, 19.081], [4.726, 6.769, 19.344], [5.541, 9.854, 15.816], [5.56, 6.74, 23.901], [2.741, 1.119, 22.196], [1.695, 6.438, 22.356], [7.387, 2.924, 17.853], [8.965, 2.254, 16.598], [6.02, 4.267, 24.405], [1.495, 3.237, 20.305], [2.082, 10.223, 18.525], [6.332, 2.898, 19.781], [6.444, 8.278, 19.678], [6.849, 2.781, 23.486], [3.182, 4.618, 15.697], [4.629, 7.122, 14.337], [6.484, 3.938, 14.386], [10.001, 2.235, 8.755], [1.663, 6.377, 20.194], [2.018, 1.747, 14.441], [9.905, 9.197, 14.246], [1.331, 4.611, 18.006], [1.622, 9.62, 15.46], [9.783, 7.247, 15.19], [6.311, 2.771, 16.042], [9.469, 0.492, 15.514], [6.188, 1.189, 17.957], [8.272, 6.651, 17.459], [5.825, 5.711, 16.331], [7.458, 6.651, 13.775], [2.877, 10.495, 13.582], [9.418, 0.541, 18.438]]}, "structure_after_r2SCAN": {"cell_angstrom": [10.5, 10.5, 30.0], "elements": "Si Si O O Si O Si O Si Si O O O O O O Si O O Si O O Si O O O O O Si O O O O Si O O Si Si O O Si O Si Si O O Si Si O O O O O O Si O O O O O O O Si O O Si O Si Si O O Si O O O O O O Hf O Hf O O O Hf O O O O O O O Hf O O Hf O O O Hf O Hf Hf Hf Hf O Hf O Hf Hf O Hf O O O O O Hf O O Hf Hf O O Hf Hf O O O O O O O O O Hf Hf O O O Hf O Hf Hf Ag Ag Ag Ag O Ag O O Ag Ag O Ag O Ag Ag Ag O Ag", "tags": "010100001110000111011110010011111110011000011100010101100011100111101110222111122111211111221222111121221221211221212112212121111211122211211112111111111111111111", "positions_angstrom": [[4.026, 0.804, 6.244], [7.982, 3.684, 11.958], [7.85, 9.579, 5.398], [8.021, 6.67, 9.841], [6.425, 9.243, 6.156], [7.815, 1.216, 8.612], [9.622, 6.257, 6.073], [5.628, 2.714, 8.891], [4.821, 7.822, 11.151], [2.726, 2.521, 10.716], [1.288, 5.533, 11.77], [0.784, 2.546, 5.553], [5.471, 4.987, 5.604], [0.204, 5.222, 5.373], [9.85, 6.064, 7.692], [5.655, 7.7, 9.728], [6.89, 2.075, 9.697], [1.725, 9.963, 9.612], [6.724, 6.075, 7.665], [6.524, 6.43, 9.243], [10.441, 4.348, 9.822], [3.617, 3.805, 10.308], [0.422, 4.218, 11.434], [9.876, 7.841, 5.726], [8.093, 5.905, 5.564], [4.304, 9.375, 11.257], [2.8, 4.302, 5.492], [1.184, 4.244, 7.566], [8.729, 7.998, 10.404], [6.501, 1.005, 10.827], [1.562, 6.265, 9.279], [2.106, 2.02, 9.284], [7.604, 2.316, 12.767], [4.754, 4.057, 9.185], [5.764, 5.127, 9.792], [3.598, 0.368, 7.777], [8.024, 10.09, 8.521], [2.037, 6.621, 10.82], [5.607, 7.442, 12.466], [4.524, 2.376, 6.088], [1.084, 0.961, 5.856], [5.212, 10.276, 5.772], [9.383, 9.387, 5.968], [9.333, 9.409, 12.746], [9.561, 3.998, 12.211], [3.61, 1.374, 11.352], [1.238, 4.073, 5.954], [2.177, 0.593, 8.566], [4.113, 4.438, 7.745], [5.435, 0.629, 13.077], [6.049, 7.687, 5.757], [3.622, 6.712, 10.894], [2.629, 0.649, 5.375], [8.03, 9.405, 9.958], [6.901, 0.912, 12.426], [6.734, 9.429, 7.758], [9.28, 9.691, 7.573], [1.032, 0.646, 7.444], [7.867, 3.197, 10.34], [1.416, 2.948, 11.551], [10.208, 8.201, 9.761], [10.432, 10.447, 5.275], [4.257, 4.004, 6.187], [7.975, 10.289, 12.807], [7.022, 4.862, 12.351], [0.743, 9.146, 10.606], [10.396, 10.081, 11.632], [0.467, 5.274, 8.586], [4.042, 0.093, 12.31], [8.856, 7.998, 12.012], [1.597, 8.063, 11.414], [6.55, 6.152, 6.071], [5.236, 9.444, 23.371], [7.702, 8.024, 22.029], [2.686, 9.567, 23.484], [3.63, 4.128, 18.53], [6.566, 4.432, 17.492], [9.076, 3.264, 18.21], [2.381, 2.569, 17.978], [10.209, 9.595, 23.528], [9.538, 1.02, 23.175], [6.598, 9.971, 19.867], [-0.142, 7.756, 21.372], [1.026, 9.498, 19.82], [9.305, 4.358, 23.042], [3.204, 0.976, 18.883], [-0.015, 9.052, 17.399], [9.375, 5.232, 15.525], [6.793, 6.068, 19.925], [-0.136, 4.558, 21.313], [2.797, 6.225, 23.412], [7.726, 4.172, 21.858], [5.171, 0.733, 19.302], [0.301, 2.684, 23.321], [8.171, 6.05, 23.502], [6.457, 9.629, 21.802], [4.637, 9.259, 18.558], [0.923, 1.268, 17.398], [5.138, 4.6, 21.335], [10.081, 7.948, 19.104], [5.265, 0.968, 21.566], [2.655, 6.003, 18.13], [3.941, 7.907, 22.923], [1.631, 2.68, 21.796], [4.352, 8.366, 16.786], [2.454, 7.934, 21.509], [1.342, 9.63, 21.878], [6.263, 7.656, 17.188], [3.993, 0.72, 23.175], [10.15, 3.552, 16.099], [5.247, 7.973, 21.195], [9.363, 7.699, 23.08], [0.11, 6.11, 23.384], [8.252, 8.321, 19.15], [2.531, 4.472, 21.568], [0.916, 3.277, 14.67], [5.518, 1.411, 24.183], [5.475, 4.593, 19.283], [-0.037, 0.901, 21.492], [8.388, 2.63, 23.884], [6.667, 5.999, 21.985], [-0.142, 4.448, 19.232], [7.776, 0.54, 22.454], [2.378, 7.947, 17.746], [4.06, 4.608, 23.077], [4.764, 0.818, 15.693], [3.385, 2.268, 16.222], [3.119, 10.078, 16.436], [3.395, 6.534, 15.933], [3.217, 2.684, 23.246], [9.632, 6.115, 18.433], [4.503, 6.462, 18.708], [5.233, 9.399, 15.317], [5.289, 6.436, 23.359], [2.471, 0.816, 21.654], [1.424, 6.134, 21.814], [7.138, 2.566, 17.197], [8.68, 2.174, 15.888], [5.749, 3.963, 23.863], [1.23, 2.895, 19.753], [1.762, 9.966, 17.997], [6.093, 2.58, 19.212], [6.237, 7.946, 19.188], [6.578, 2.477, 22.944], [3.016, 4.203, 15.02], [4.298, 6.923, 14.042], [5.755, 3.933, 13.947], [10.008, 2.19, 9.004], [1.378, 6.085, 19.654], [1.805, 1.465, 14.212], [10.015, 9.117, 14.149], [1.137, 4.325, 17.462], [1.673, 9.038, 14.964], [9.873, 7.136, 14.899], [6.02, 2.408, 15.413], [9.322, 0.118, 16.27], [5.915, 0.859, 17.358], [7.948, 6.422, 16.717], [5.304, 5.424, 16.114], [7.208, 6.546, 14.004], [2.962, 10.345, 13.424], [9.874, 1.172, 19.253]]}, "run_times": ["melt and quench of 2 cells with the learned potential PET-MAD, 64 runs (162 atoms): 2,714 to 6,648 s each on 4 vCPUs (AMD EPYC, Intel Xeon).", "r²SCAN relaxation, 126 runs (162 atoms): 126 to 1,139 s each on 16 vCPUs (AMD EPYC, Intel Xeon).", "HSE06 single point, 3 runs (162 atoms): 479 to 527 s each on 16 vCPUs (AMD EPYC)."]}